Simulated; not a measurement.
{"series": "On amorphous HfOF₂, a compound of Si hands one Cl to one Hf atom, and leaves with one of the surface's halogen atoms", "what_changes": "the ligands that stay", "about": "These values are gathered from the members' own records, and the series may have further members that aren't given here. A pair of members is compared in the methods that have both. The methods disagree on it if two put it in opposite orders, each by more than any stated margin, and it's otherwise too close to tell if one is within that margin. Signs are counted likewise. A percentage is null where the mean size is within the margin. Agreement between methods doesn't show that they're right.", "quantities": [{"quantity": "the barrier from the lowest earlier minimum on the surface to the saddle, in eV", "methods_and_checks": ["A model of a step in thermal atomic layer etching. Materials and reagents are varied systematically, so this pair needn't be a known or workable etch. A star marks what is bound to the surface. Each gas is the one written molecule, though some would condense or form dimers, as those of Al and Ga do strongly. Plane-wave PAW DFT on slabs in the DFT code, with no zero-point terms. A learned potential proposed the structures, r²SCAN+rVV10 converged them, and any other method is a single point on those. This sort missed our check against the temperatures at which chlorosilanes begin to exchange Cl for F on fluoride powders, which tests only an order. Over 14 cases, the path's highest point over the free reagent in r²SCAN+rVV10 put 16 of 22 like pairs (73%) in the measured order, where the mark was 75% and chance gives 50%. No other reagent or sort of surface was tested. Si(CH₃)₄, which doesn't react, lay above SiCl₄ on 5 of the 5 fluorides that have both values, where the mark was 5 of 6. No single step's measured barrier was found. RPBE has no dispersion term, so can put a state that dispersion binds, as it does a large adsorbed molecule, far too high. The methods' agreement is therefore also counted without it. A search with twice the effort and another seed led DFT to a highest saddle or a product over 0.1 eV lower in 8 of 28 repeated cases (by up to 1.19 eV), and to another sort of outcome in 3. On bare oxides alone, it found a lower one in 4 of 7. "], "members": [{"member": "SiCl₂(CH₃)₂", "note": "F* + SiCl₂(CH₃)₂ → Cl* + SiFCl(CH₃)₂. Si goes to a terminal F of the same Hf atom. Its starting surface lies 0.2 eV above its lowest form. Its own record lists a doubt. It counts from the gas bound at another site.", "r²SCAN+rVV10": 0.98, "HSE06-D3(BJ)": 1.06, "rev-vdW-DF2": 0.94, "RPBE": 0.9, "ωB97M-V": 0.99}, {"member": "SiCl₄", "note": "F* + SiCl₄ → Cl* + SiFCl₃. Si goes to a bridging F of the same Hf atom. The path starts after a move of one of the surface's F, whose barrier is unknown. Its starting surface lies 0.2 eV above its lowest form. Its own record lists a doubt.", "r²SCAN+rVV10": 1.09, "HSE06-D3(BJ)": 0.98, "rev-vdW-DF2": 0.93, "RPBE": 0.75, "ωB97M-V": 1.07}, {"member": "SiHCl(CH₃)₂", "note": "F* + SiHCl(CH₃)₂ → Cl* + SiHF(CH₃)₂. Si goes to a terminal F of the same Hf atom. No path was converged up to one of its minima, so a higher saddle may lie there. Its starting surface lies 0.2 eV above its lowest form. Its own record lists a doubt. It counts from the gas bound at another site.", "r²SCAN+rVV10": 1.03, "HSE06-D3(BJ)": 1.06, "rev-vdW-DF2": 0.9, "RPBE": 0.49, "ωB97M-V": 1.04}], "agreement": {"margin": 0.03, "all methods but RPBE": {"on_each_member's_sign": {"agree": 3, "disagree": 0}, "on_each_pair's_order": {"agree": 0, "disagree": 3}}, "all methods": {"on_each_member's_sign": {"agree": 3, "disagree": 0}, "on_each_pair's_order": {"agree": 0, "disagree": 3}}, "HSE06-D3(BJ) against r²SCAN+rVV10": {"on_each_member's_sign": {"agree": 3, "disagree": 0}, "on_each_pair's_order": {"agree": 0, "disagree": 2, "too_close_to_tell": 1}, "mean_difference": 0.0, "mean_absolute_difference_as_percent_of_the_mean_size": 7.1, "mean_absolute_difference_in_changes_between_members_as_percent_of_their_mean_size": 172.7}, "rev-vdW-DF2 against r²SCAN+rVV10": {"on_each_member's_sign": {"agree": 3, "disagree": 0}, "on_each_pair's_order": {"agree": 0, "disagree": 1, "too_close_to_tell": 2}, "mean_difference": -0.11, "mean_absolute_difference_as_percent_of_the_mean_size": 10.6, "mean_absolute_difference_in_changes_between_members_as_percent_of_their_mean_size": 109.1}, "ωB97M-V against r²SCAN+rVV10": {"on_each_member's_sign": {"agree": 3, "disagree": 0}, "on_each_pair's_order": {"agree": 2, "disagree": 0, "too_close_to_tell": 1}, "mean_difference": 0.0, "mean_absolute_difference_as_percent_of_the_mean_size": 1.3, "mean_absolute_difference_in_changes_between_members_as_percent_of_their_mean_size": 27.3}, "RPBE against r²SCAN+rVV10": {"on_each_member's_sign": {"agree": 3, "disagree": 0}, "on_each_pair's_order": {"agree": 1, "disagree": 2}, "mean_difference": -0.32, "mean_absolute_difference_as_percent_of_the_mean_size": 31.0, "mean_absolute_difference_in_changes_between_members_as_percent_of_their_mean_size": 418.2}}}, {"quantity": "the largest rise on the whole way from the reactants to the products, any desorption included, in eV", "methods_and_checks": ["A model of a step in thermal atomic layer etching. Materials and reagents are varied systematically, so this pair needn't be a known or workable etch. A star marks what is bound to the surface. Each gas is the one written molecule, though some would condense or form dimers, as those of Al and Ga do strongly. Plane-wave PAW DFT on slabs in the DFT code, with no zero-point terms. A learned potential proposed the structures, r²SCAN+rVV10 converged them, and any other method is a single point on those. This sort missed our check against the temperatures at which chlorosilanes begin to exchange Cl for F on fluoride powders, which tests only an order. Over 14 cases, the path's highest point over the free reagent in r²SCAN+rVV10 put 16 of 22 like pairs (73%) in the measured order, where the mark was 75% and chance gives 50%. No other reagent or sort of surface was tested. Si(CH₃)₄, which doesn't react, lay above SiCl₄ on 5 of the 5 fluorides that have both values, where the mark was 5 of 6. No single step's measured barrier was found. RPBE has no dispersion term, so can put a state that dispersion binds, as it does a large adsorbed molecule, far too high. The methods' agreement is therefore also counted without it. A search with twice the effort and another seed led DFT to a highest saddle or a product over 0.1 eV lower in 8 of 28 repeated cases (by up to 1.19 eV), and to another sort of outcome in 3. On bare oxides alone, it found a lower one in 4 of 7. "], "members": [{"member": "SiCl₂(CH₃)₂", "note": "F* + SiCl₂(CH₃)₂ → Cl* + SiFCl(CH₃)₂. Si goes to a terminal F of the same Hf atom. Its starting surface lies 0.2 eV above its lowest form. In r²SCAN+rVV10 it is the leaving molecule's desorption (with any later settling of the surface), after the exchange, from the most strongly bound state that a separate search found, into which no path was calculated. Along the path alone it's 0.98 eV. Its own record lists a doubt.", "r²SCAN+rVV10": 1.21, "HSE06-D3(BJ)": 1.19, "rev-vdW-DF2": 0.94, "RPBE": 1.03, "ωB97M-V": 1.23}, {"member": "SiCl₄", "note": "F* + SiCl₄ → Cl* + SiFCl₃. Si goes to a bridging F of the same Hf atom. The path starts after a move of one of the surface's F, whose barrier is unknown. Its starting surface lies 0.2 eV above its lowest form. Its own record lists a doubt.", "r²SCAN+rVV10": 1.09, "HSE06-D3(BJ)": 0.98, "rev-vdW-DF2": 0.93, "RPBE": 1.45, "ωB97M-V": 1.07}, {"member": "SiHCl(CH₃)₂", "note": "F* + SiHCl(CH₃)₂ → Cl* + SiHF(CH₃)₂. Si goes to a terminal F of the same Hf atom. No path was converged up to one of its minima, so a higher saddle may lie there. Its starting surface lies 0.2 eV above its lowest form. In r²SCAN+rVV10 it is the leaving molecule's desorption (with any later settling of the surface), after the exchange, from the most strongly bound state that a separate search found, into which no path was calculated. Along the path alone it's 1.03 eV. Its own record lists a doubt.", "r²SCAN+rVV10": 1.28, "HSE06-D3(BJ)": 1.25, "rev-vdW-DF2": 1.03, "RPBE": 0.89, "ωB97M-V": 1.3}], "agreement": {"margin": 0.03, "all methods but RPBE": {"on_each_member's_sign": {"agree": 3, "disagree": 0}, "on_each_pair's_order": {"agree": 2, "disagree": 0, "too_close_to_tell": 1}}, "all methods": {"on_each_member's_sign": {"agree": 3, "disagree": 0}, "on_each_pair's_order": {"agree": 0, "disagree": 3}}, "HSE06-D3(BJ) against r²SCAN+rVV10": {"on_each_member's_sign": {"agree": 3, "disagree": 0}, "on_each_pair's_order": {"agree": 3, "disagree": 0}, "mean_difference": -0.0533, "mean_absolute_difference_as_percent_of_the_mean_size": 4.5, "mean_absolute_difference_in_changes_between_members_as_percent_of_their_mean_size": 47.4}, "rev-vdW-DF2 against r²SCAN+rVV10": {"on_each_member's_sign": {"agree": 3, "disagree": 0}, "on_each_pair's_order": {"agree": 2, "disagree": 0, "too_close_to_tell": 1}, "mean_difference": -0.227, "mean_absolute_difference_as_percent_of_the_mean_size": 19.0, "mean_absolute_difference_in_changes_between_members_as_percent_of_their_mean_size": 57.9}, "ωB97M-V against r²SCAN+rVV10": {"on_each_member's_sign": {"agree": 3, "disagree": 0}, "on_each_pair's_order": {"agree": 3, "disagree": 0}, "mean_difference": 0.00667, "mean_absolute_difference_as_percent_of_the_mean_size": 1.7, "mean_absolute_difference_in_changes_between_members_as_percent_of_their_mean_size": 21.1}, "RPBE against r²SCAN+rVV10": {"on_each_member's_sign": {"agree": 3, "disagree": 0}, "on_each_pair's_order": {"agree": 0, "disagree": 3}, "mean_difference": -0.07, "mean_absolute_difference_as_percent_of_the_mean_size": 26.0, "mean_absolute_difference_in_changes_between_members_as_percent_of_their_mean_size": 394.7}}}, {"quantity": "the saddle's energy from the gas, in eV", "methods_and_checks": ["A model of a step in thermal atomic layer etching. Materials and reagents are varied systematically, so this pair needn't be a known or workable etch. A star marks what is bound to the surface. Each gas is the one written molecule, though some would condense or form dimers, as those of Al and Ga do strongly. Plane-wave PAW DFT on slabs in the DFT code, with no zero-point terms. A learned potential proposed the structures, r²SCAN+rVV10 converged them, and any other method is a single point on those. This sort missed our check against the temperatures at which chlorosilanes begin to exchange Cl for F on fluoride powders, which tests only an order. Over 14 cases, the path's highest point over the free reagent in r²SCAN+rVV10 put 16 of 22 like pairs (73%) in the measured order, where the mark was 75% and chance gives 50%. No other reagent or sort of surface was tested. Si(CH₃)₄, which doesn't react, lay above SiCl₄ on 5 of the 5 fluorides that have both values, where the mark was 5 of 6. No single step's measured barrier was found. RPBE has no dispersion term, so can put a state that dispersion binds, as it does a large adsorbed molecule, far too high. The methods' agreement is therefore also counted without it. A search with twice the effort and another seed led DFT to a highest saddle or a product over 0.1 eV lower in 8 of 28 repeated cases (by up to 1.19 eV), and to another sort of outcome in 3. On bare oxides alone, it found a lower one in 4 of 7. "], "members": [{"member": "SiCl₂(CH₃)₂", "note": "F* + SiCl₂(CH₃)₂ → Cl* + SiFCl(CH₃)₂. Si goes to a terminal F of the same Hf atom. Its starting surface lies 0.2 eV above its lowest form. Its own record lists a doubt.", "r²SCAN+rVV10": 0.12, "HSE06-D3(BJ)": 0.15, "rev-vdW-DF2": 0.24, "RPBE": 1.03, "ωB97M-V": 0.09}, {"member": "SiCl₄", "note": "F* + SiCl₄ → Cl* + SiFCl₃. Si goes to a bridging F of the same Hf atom. The path starts after a move of one of the surface's F, whose barrier is unknown. Its starting surface lies 0.2 eV above its lowest form. Its own record lists a doubt.", "r²SCAN+rVV10": 0.38, "HSE06-D3(BJ)": 0.3, "rev-vdW-DF2": 0.51, "RPBE": 1.45, "ωB97M-V": 0.36}, {"member": "SiHCl(CH₃)₂", "note": "F* + SiHCl(CH₃)₂ → Cl* + SiHF(CH₃)₂. Si goes to a terminal F of the same Hf atom. No path was converged up to one of its minima, so a higher saddle may lie there. Its starting surface lies 0.2 eV above its lowest form. Its own record lists a doubt.", "r²SCAN+rVV10": 0.04, "HSE06-D3(BJ)": 0.07, "rev-vdW-DF2": 0.16, "RPBE": 0.89, "ωB97M-V": 0.02}], "agreement": {"margin": 0.03, "all methods but RPBE": {"on_each_member's_sign": {"agree": 2, "disagree": 0, "too_close_to_tell": 1}, "on_each_pair's_order": {"agree": 3, "disagree": 0}}, "all methods": {"on_each_member's_sign": {"agree": 2, "disagree": 0, "too_close_to_tell": 1}, "on_each_pair's_order": {"agree": 3, "disagree": 0}}, "HSE06-D3(BJ) against r²SCAN+rVV10": {"on_each_member's_sign": {"agree": 3, "disagree": 0}, "on_each_pair's_order": {"agree": 3, "disagree": 0}, "mean_difference": -0.00667, "mean_absolute_difference_as_percent_of_the_mean_size": 25.9, "mean_absolute_difference_in_changes_between_members_as_percent_of_their_mean_size": 32.4}, "rev-vdW-DF2 against r²SCAN+rVV10": {"on_each_member's_sign": {"agree": 3, "disagree": 0}, "on_each_pair's_order": {"agree": 3, "disagree": 0}, "mean_difference": 0.123, "mean_absolute_difference_as_percent_of_the_mean_size": 68.5, "mean_absolute_difference_in_changes_between_members_as_percent_of_their_mean_size": 2.9}, "ωB97M-V against r²SCAN+rVV10": {"on_each_member's_sign": {"agree": 2, "disagree": 0, "too_close_to_tell": 1}, "on_each_pair's_order": {"agree": 3, "disagree": 0}, "mean_difference": -0.0233, "mean_absolute_difference_as_percent_of_the_mean_size": 13.0, "mean_absolute_difference_in_changes_between_members_as_percent_of_their_mean_size": 2.9}, "RPBE against r²SCAN+rVV10": {"on_each_member's_sign": {"agree": 3, "disagree": 0}, "on_each_pair's_order": {"agree": 3, "disagree": 0}, "mean_difference": 0.943, "mean_absolute_difference_as_percent_of_the_mean_size": 524.1, "mean_absolute_difference_in_changes_between_members_as_percent_of_their_mean_size": 64.7}}}, {"quantity": "the adsorption energy, in eV", "methods_and_checks": ["A model of a step in thermal atomic layer etching. Materials and reagents are varied systematically, so this pair needn't be a known or workable etch. A star marks what is bound to the surface. Each gas is the one written molecule, though some would condense or form dimers, as those of Al and Ga do strongly. Plane-wave PAW DFT on slabs in the DFT code, with no zero-point terms. A learned potential proposed the structures, r²SCAN+rVV10 converged them, and any other method is a single point on those. This sort missed our check against the temperatures at which chlorosilanes begin to exchange Cl for F on fluoride powders, which tests only an order. Over 14 cases, the path's highest point over the free reagent in r²SCAN+rVV10 put 16 of 22 like pairs (73%) in the measured order, where the mark was 75% and chance gives 50%. No other reagent or sort of surface was tested. Si(CH₃)₄, which doesn't react, lay above SiCl₄ on 5 of the 5 fluorides that have both values, where the mark was 5 of 6. No single step's measured barrier was found. RPBE has no dispersion term, so can put a state that dispersion binds, as it does a large adsorbed molecule, far too high. The methods' agreement is therefore also counted without it. A search with twice the effort and another seed led DFT to a highest saddle or a product over 0.1 eV lower in 8 of 28 repeated cases (by up to 1.19 eV), and to another sort of outcome in 3. On bare oxides alone, it found a lower one in 4 of 7. "], "members": [{"member": "SiCl₂(CH₃)₂", "note": "F* + SiCl₂(CH₃)₂ → Cl* + SiFCl(CH₃)₂. Its starting surface lies 0.2 eV above its lowest form. Its own record lists a doubt.", "r²SCAN+rVV10": -0.86, "HSE06-D3(BJ)": -0.92, "rev-vdW-DF2": -0.7, "RPBE": 0.13, "ωB97M-V": -0.9}, {"member": "SiCl₄", "note": "F* + SiCl₄ → Cl* + SiFCl₃. Its starting surface lies 0.2 eV above its lowest form. Its own record lists a doubt.", "r²SCAN+rVV10": -0.71, "HSE06-D3(BJ)": -0.68, "rev-vdW-DF2": -0.43, "RPBE": 0.7, "ωB97M-V": -0.71}, {"member": "SiHCl(CH₃)₂", "note": "F* + SiHCl(CH₃)₂ → Cl* + SiHF(CH₃)₂. Its starting surface lies 0.2 eV above its lowest form. Its own record lists a doubt.", "r²SCAN+rVV10": -1.0, "HSE06-D3(BJ)": -0.99, "rev-vdW-DF2": -0.74, "RPBE": 0.41, "ωB97M-V": -1.02}], "agreement": {"margin": 0.03, "all methods but RPBE": {"on_each_member's_sign": {"agree": 3, "disagree": 0}, "on_each_pair's_order": {"agree": 3, "disagree": 0}}, "all methods": {"on_each_member's_sign": {"agree": 0, "disagree": 3}, "on_each_pair's_order": {"agree": 2, "disagree": 1}}, "HSE06-D3(BJ) against r²SCAN+rVV10": {"on_each_member's_sign": {"agree": 3, "disagree": 0}, "on_each_pair's_order": {"agree": 3, "disagree": 0}, "mean_difference": -0.00667, "mean_absolute_difference_as_percent_of_the_mean_size": 3.9, "mean_absolute_difference_in_changes_between_members_as_percent_of_their_mean_size": 31.0}, "rev-vdW-DF2 against r²SCAN+rVV10": {"on_each_member's_sign": {"agree": 3, "disagree": 0}, "on_each_pair's_order": {"agree": 3, "disagree": 0}, "mean_difference": 0.233, "mean_absolute_difference_as_percent_of_the_mean_size": 27.2, "mean_absolute_difference_in_changes_between_members_as_percent_of_their_mean_size": 41.4}, "ωB97M-V against r²SCAN+rVV10": {"on_each_member's_sign": {"agree": 3, "disagree": 0}, "on_each_pair's_order": {"agree": 3, "disagree": 0}, "mean_difference": -0.02, "mean_absolute_difference_as_percent_of_the_mean_size": 2.3, "mean_absolute_difference_in_changes_between_members_as_percent_of_their_mean_size": 13.8}, "RPBE against r²SCAN+rVV10": {"on_each_member's_sign": {"agree": 0, "disagree": 3}, "on_each_pair's_order": {"agree": 2, "disagree": 1}, "mean_difference": 1.27, "mean_absolute_difference_as_percent_of_the_mean_size": 148.2, "mean_absolute_difference_in_changes_between_members_as_percent_of_their_mean_size": 144.8}}}, {"quantity": "the reaction energy, in eV", "methods_and_checks": ["A model of a step in thermal atomic layer etching. Materials and reagents are varied systematically, so this pair needn't be a known or workable etch. A star marks what is bound to the surface. Each gas is the one written molecule, though some would condense or form dimers, as those of Al and Ga do strongly. Plane-wave PAW DFT on slabs in the DFT code, with no zero-point terms. A learned potential proposed the structures, r²SCAN+rVV10 converged them, and any other method is a single point on those. This sort missed our check against the temperatures at which chlorosilanes begin to exchange Cl for F on fluoride powders, which tests only an order. Over 14 cases, the path's highest point over the free reagent in r²SCAN+rVV10 put 16 of 22 like pairs (73%) in the measured order, where the mark was 75% and chance gives 50%. No other reagent or sort of surface was tested. Si(CH₃)₄, which doesn't react, lay above SiCl₄ on 5 of the 5 fluorides that have both values, where the mark was 5 of 6. No single step's measured barrier was found. RPBE has no dispersion term, so can put a state that dispersion binds, as it does a large adsorbed molecule, far too high. The methods' agreement is therefore also counted without it. A search with twice the effort and another seed led DFT to a highest saddle or a product over 0.1 eV lower in 8 of 28 repeated cases (by up to 1.19 eV), and to another sort of outcome in 3. On bare oxides alone, it found a lower one in 4 of 7. "], "members": [{"member": "SiCl₂(CH₃)₂", "note": "F* + SiCl₂(CH₃)₂ → Cl* + SiFCl(CH₃)₂. The surfaces before and after are each in the lowest form that was found with the ligand on that atom, and not the path's own. Any moves count from a rebuilt surface, 0.24 eV below the prepared one in r²SCAN+rVV10, in which the Hf atom has moved 2.1 Å and has 6 F and 1 O as neighbours. r²SCAN+rVV10 chose those forms, and in RPBE the path's own starting surface is lower, and in RPBE the path's own product is lower. Its own record lists a doubt.", "r²SCAN+rVV10": -0.23, "rev-vdW-DF2": -0.17, "RPBE": -0.1, "HSE06-D3(BJ)": -0.22, "ωB97M-V": -0.22}, {"member": "SiCl₄", "note": "F* + SiCl₄ → Cl* + SiFCl₃. The surfaces before and after are each in the lowest form that was found with the ligand on that atom, and not the path's own. Any moves count from a rebuilt surface, 0.24 eV below the prepared one in r²SCAN+rVV10, in which the Hf atom has moved 2.1 Å and has 6 F and 1 O as neighbours. r²SCAN+rVV10 chose those forms, and in RPBE the path's own starting surface is lower, and in RPBE the path's own product is lower. Its own record lists a doubt.", "r²SCAN+rVV10": -0.3, "rev-vdW-DF2": -0.22, "RPBE": -0.16, "HSE06-D3(BJ)": -0.29, "ωB97M-V": -0.29}, {"member": "SiHCl(CH₃)₂", "note": "F* + SiHCl(CH₃)₂ → Cl* + SiHF(CH₃)₂. The surfaces before and after are each in the lowest form that was found with the ligand on that atom, and not the path's own. Any moves count from a rebuilt surface, 0.24 eV below the prepared one in r²SCAN+rVV10, in which the Hf atom has moved 2.1 Å and has 6 F and 1 O as neighbours. r²SCAN+rVV10 chose those forms, and in RPBE the path's own starting surface is lower, and in RPBE the path's own product is lower. Its own record lists a doubt.", "r²SCAN+rVV10": -0.15, "rev-vdW-DF2": -0.1, "RPBE": -0.03, "HSE06-D3(BJ)": -0.15, "ωB97M-V": -0.15}], "agreement": {"margin": 0.03, "all methods but RPBE": {"on_each_member's_sign": {"agree": 3, "disagree": 0}, "on_each_pair's_order": {"agree": 3, "disagree": 0}}, "all methods": {"on_each_member's_sign": {"agree": 2, "disagree": 0, "too_close_to_tell": 1}, "on_each_pair's_order": {"agree": 3, "disagree": 0}}, "rev-vdW-DF2 against r²SCAN+rVV10": {"on_each_member's_sign": {"agree": 3, "disagree": 0}, "on_each_pair's_order": {"agree": 3, "disagree": 0}, "mean_difference": 0.0633, "mean_absolute_difference_as_percent_of_the_mean_size": 27.9, "mean_absolute_difference_in_changes_between_members_as_percent_of_their_mean_size": 20.0}, "HSE06-D3(BJ) against r²SCAN+rVV10": {"on_each_member's_sign": {"agree": 3, "disagree": 0}, "on_each_pair's_order": {"agree": 3, "disagree": 0}, "mean_difference": 0.00667, "mean_absolute_difference_as_percent_of_the_mean_size": 2.9, "mean_absolute_difference_in_changes_between_members_as_percent_of_their_mean_size": 6.7}, "ωB97M-V against r²SCAN+rVV10": {"on_each_member's_sign": {"agree": 3, "disagree": 0}, "on_each_pair's_order": {"agree": 3, "disagree": 0}, "mean_difference": 0.00667, "mean_absolute_difference_as_percent_of_the_mean_size": 2.9, "mean_absolute_difference_in_changes_between_members_as_percent_of_their_mean_size": 6.7}, "RPBE against r²SCAN+rVV10": {"on_each_member's_sign": {"agree": 2, "disagree": 0, "too_close_to_tell": 1}, "on_each_pair's_order": {"agree": 3, "disagree": 0}, "mean_difference": 0.13, "mean_absolute_difference_as_percent_of_the_mean_size": 57.4, "mean_absolute_difference_in_changes_between_members_as_percent_of_their_mean_size": 13.3}}}]}